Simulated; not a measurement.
{"formula": "Er2Ti2O7", "space_group": "Fd-3m", "property": "band gap under pressure", "method": {"name": "r²SCAN, from cells of slightly less and more volume with the shape and atoms relaxed, at 0 K", "program": "our DFT code", "known_error": "In our tests of r²SCAN on nine mostly stiff crystals without moments, the gap's dE/d ln V was on average 1.0 eV from the measured one and its dE/dP 7 meV per GPa, though a soft crystal's error per GPa can be many times that; none of those tests used our PAW files with 4f in the core."}, "notes": ["The remaining notes are on the crystal's structure and ground state.", "Er is calculated as trivalent, with its 4f electrons held in the core, so their moment and levels are left out. Its PAW file is pslibrary's, regenerated with an added f projector that was set by agreement with VASP.", "The gap in r²SCAN is usually too narrow, but the 4f levels that are left out, above all Pr's and Tb's, can really lie inside a wide gap, and make the real one narrower still."], "caution": "Some of these results are doubtful; see the notes after them.", "values": {"gap_slope_with_pressure_meV_per_GPa": null, "gap_slope_with_log_volume_eV": null, "least_direct_gap_slope_with_log_volume_eV": null, "hydrostatic_bulk_modulus_GPa": 211}, "measured": ["The measured bulk modulus is 220 ± 13 GPa, by high-pressure x-ray diffraction, on a polycrystal (Modak et al., arXiv:2406.04128, 2024).", "A bulk modulus that is fitted to volumes under pressure depends on how fast the fit lets it rise with pressure, and can be off by several per cent. At room temperature it also tends to lie below its value at 0 K.", "Measured: bulk modulus 220 GPa (cubic pyrochlore, powder, high-pressure XRD equation of state)."], "structure": {"origin_choice": 2, "cell": {"a": 10.027}, "sites": [["Er", "16c", 0, 0, 0], ["Ti", "16d", 0.5, 0.5, 0.5], ["O", "8a", 0.125, 0.125, 0.125], ["O", "48f", 0.4185, 0.125, 0.125]], "relaxed_in": "r²SCAN", "starting_structure": "a calculated one from the Materials Project"}, "ground_state": {"method": "r²SCAN", "program": "our DFT code", "energy_above_hull_meV_per_atom": 0, "band_gap_eV": 3.26, "magnetic_order_without_4f_moments": "none"}, "notes_on_the_results": {"notes": ["With 2% less and more volume (steps of 0.02 in ln V), and the shape and atoms relaxed, the pressure changes by +4.40 and −4.05 GPa, which is a bulk modulus of 211 GPa.", "The r²SCAN gap changes by +37 meV when squeezed and by −51 meV when stretched. Those make no single slope. The squeezed side alone gives a dE/d ln V of −1.83 eV and the stretched side −2.55, and neither counts as a result.", "The least direct gap changes by +25 meV when squeezed and by −40 meV when stretched. Those make no single slope. The squeezed side alone gives a dE/d ln V of −1.25 eV and the stretched side −1.99, and neither counts as a result.", "The remaining notes are on the crystal's structure and ground state.", "Learned potentials relaxed some other structures of this formula and put them higher, and DFT didn't calculate them, so one may still be lower."]}, "run_times": {"this_property": ["Our DFT code, r²SCAN relaxation in a fixed cell, 3 runs (22 atoms, 6×6×6 k-mesh): from 10 s (2 steps) to 14 s (3 steps) on 16 vCPUs (AMD EPYC), summing to 35 s.", "Our DFT code, r²SCAN single point with band energies, 3 runs (22 atoms, 4×4×4 k-mesh, bands at 8 k-points): 9 to 10 s each on 4 vCPUs (AMD EPYC), summing to 28 s.", "Together these used 11 vCPU-minutes."]}}